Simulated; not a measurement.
{"formula": "LaBiS3", "space_group": "P2_1/m", "property": "electric field gradients and quadrupole couplings", "method": {"name": "r²SCAN+rVV10", "program": "dft", "known_error": "In our tests on 74 crystals, 83 quadrupole couplings of various elements lay typically 10% from the measured ones, and within 25% four times in five, though small ones can be far off."}, "notes": ["The gradients are for atoms at rest. Vzz is the tensor's principal value of largest size. A coupling is the size of eQVzz/h, for the isotope's tabulated quadrupole moment Q (Stone, IAEA, INDC(NDS)-0833, 2021, and for Bi arXiv:2503.19488). A site's number counts its element's sites in the structure's order. The gradients are calculated with harder PAW data than usual, which can change the gradients at elements other than Bi by about a tenth.", "Spin–orbit coupling is left out, which can move the gradients at and beside Bi. In our tests it moved some heavy elements' by next to nothing, and Bi's in Bi₂Se₃ by over half.", "The remaining notes are on the crystal's structure and ground state.", "Without spin–orbit coupling, the gap in r²SCAN+rVV10 of a compound of Pb, Bi or Po can be far wider than the real one, as it is in PbTe and Bi₂Te₃.", "With spin–orbit coupling a gap in r²SCAN+rVV10 is usually too narrow, so it needn't be nearer the real one than the gap without."], "caution": "Some of these results are doubtful; see the notes after them.", "structure": {"cell": {"a": 7.97, "b": 4.048, "c": 8.064, "beta": 93.27}, "sites": [["La", "2e", 0.1256, 0.25, 0.2798], ["Bi", "2e", 0.6529, 0.25, 0.1694], ["S", "2e", 0.1205, 0.25, 0.8942], ["S", "2e", 0.6108, 0.25, 0.8223], ["S", "2e", 0.8198, 0.25, 0.4729]], "relaxed_in": "r²SCAN+rVV10", "starting_structure": "a calculated one from the Alexandria database"}, "values": {"sites": {"La": {"Vzz_1e21_V_per_m2": 7.62, "asymmetry": 1.0, "isotope": "139La", "quadrupole_coupling_size_MHz": 37.9, "highest_NQR_line_MHz": 7.26}, "Bi": {"Vzz_1e21_V_per_m2": -12.7, "asymmetry": 0.13, "Vzz_axis": "towards a neighbouring S", "isotope": "209Bi", "quadrupole_coupling_size_MHz": 130, "highest_NQR_line_MHz": 21.6}, "S1": {"Vzz_1e21_V_per_m2": -7.48, "asymmetry": 0.3, "isotope": "33S", "quadrupole_coupling_size_MHz": 12.6, "highest_NQR_line_MHz": 6.37}, "S2": {"Vzz_1e21_V_per_m2": 1.07, "asymmetry": 0.11, "isotope": "33S", "quadrupole_coupling_size_MHz": 1.8, "highest_NQR_line_MHz": 0.904}, "S3": {"Vzz_1e21_V_per_m2": 6.73, "asymmetry": 0.24, "isotope": "33S", "quadrupole_coupling_size_MHz": 11.3, "highest_NQR_line_MHz": 5.7}}}, "ground_state": {"method": "r²SCAN+rVV10", "program": "dft", "energy_above_hull_meV_per_atom": 45, "magnetic_order": "none"}, "notes_on_the_results": {"notes": ["By Löwdin's projections, Bi's p orbital along the axis of Vzz holds 0.73 electrons, and the two across it 0.70 each on average. These counts move charge from anions to cations, so they compare only between sites with like neighbours, and to about 0.03 electron. In our tests an imbalance of under 0.2 electron followed the gradient poorly.", "Where the asymmetry is near 1, Vzz's sign and axis say little.", "The remaining notes are on the crystal's structure and ground state.", "The crystal lies 45 meV per atom above another structure of this formula, one built by analogy with a form of LaTmS₃, in space group P2_1/m too but with its atoms arranged differently."]}, "run_times": {"this_property": ["r²SCAN+rVV10 single point with electric field gradients (10 atoms, 168 k-points, 800 eV cutoff): 25 s on 16 vCPUs (AMD EPYC).", "r²SCAN+rVV10 single point (10 atoms, 168 k-points): 10 s on 16 vCPUs (AMD EPYC).", "Together these used 9.3 vCPU-minutes."]}}